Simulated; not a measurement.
{"material": "amorphous Co₇₄Fe₁₅Hf₁₁", "nominal_atomic_percent": {"Co": 74.0, "Fe": 15.0, "Hf": 11.0}, "how_its_cells_were_made": "The learned potential PET-OMat-S 1.0 cooled 4 melts of about 100 atoms (starting temperature 2000 to 2300 K) at 15 to 52 K/ps, with its pressure corrected to DFT's, to 45% of their starting temperature, and then to 300 K in a few ps. VASP, in r²SCAN at one k-point, with collinear spin from a ferromagnetic start, then relaxed each glass's atoms and volume at 0 K. So fast a quench leaves more disorder than a real glass has, and the composition may really crystallise or unmix.", "cell": "Number 4 of 4. One cell's values scatter about the glass's.", "atoms_in_the_cell": {"Co": 74, "Fe": 15, "Hf": 11}, "structure": {"method": "A learned potential's quench, relaxed in r²SCAN by VASP.", "cubic_cell_side_angstrom": 10.68, "positions_angstrom": {"Co": [[5.32, 4.89, 1.54], [2.75, 10.19, 8.0], [1.02, 1.03, 7.24], [8.88, 2.98, 2.35], [3.97, 6.0, 5.26], [10.3, 1.53, 9.16], [7.83, 3.22, 0.28], [9.34, 0.51, 5.06], [1.55, 2.77, 5.76], [2.29, 9.51, 4.18], [5.03, 5.66, 9.84], [9.27, 8.42, 5.78], [4.17, 8.38, 9.14], [8.89, 6.17, 6.72], [0.43, 0.1, 0.22], [7.32, 5.45, 10.41], [1.76, 3.0, 3.09], [5.77, 4.27, 4.12], [1.56, 8.47, 1.9], [8.54, 7.38, 0.58], [2.91, 1.38, 1.09], [3.2, 8.31, 6.03], [1.99, 7.92, 8.0], [3.52, 4.0, 8.8], [10.23, 7.06, 2.14], [6.57, 0.98, 0.14], [9.65, 9.48, 1.39], [9.81, 5.21, 0.49], [7.67, 7.08, 4.74], [8.89, 1.04, 0.47], [2.83, 6.2, 9.2], [2.91, 4.12, 0.78], [0.83, 7.07, 5.98], [10.11, 1.07, 2.69], [0.43, 5.93, 8.09], [0.93, 9.5, 6.28], [10.29, 2.81, 4.37], [5.54, 7.94, 5.31], [4.65, 10.02, 4.39], [7.93, 1.72, 8.86], [3.76, 7.81, 3.59], [0.94, 0.83, 4.64], [5.19, 0.81, 2.07], [4.31, 0.47, 9.38], [7.3, 1.02, 6.43], [1.52, 4.9, 4.54], [0.66, 9.92, 8.85], [8.87, 6.7, 9.08], [7.29, 3.49, 6.7], [6.81, 10.17, 9.05], [8.44, 4.58, 4.8], [5.07, 9.55, 0.27], [2.14, 1.74, 9.54], [6.41, 5.66, 5.87], [3.15, 1.1, 3.59], [5.68, 6.52, 3.35], [1.1, 3.3, 8.04], [5.68, 1.82, 8.0], [10.24, 8.08, 7.82], [6.58, 7.79, 9.48], [3.46, 5.25, 3.07], [6.46, 3.74, 8.99], [1.42, 0.11, 2.29], [7.32, 9.57, 5.14], [9.61, 2.36, 6.71], [4.95, 4.07, 6.87], [2.98, 0.39, 5.84], [1.64, 7.02, 3.71], [3.4, 2.08, 7.39], [6.85, 5.78, 8.09], [3.5, 3.6, 4.97], [7.93, 2.38, 4.55], [10.37, 4.64, 2.99], [5.79, 8.87, 2.69]], "Fe": [[8.93, 9.12, 9.66], [10.53, 4.55, 6.18], [7.3, 9.49, 0.77], [4.14, 3.01, 2.64], [8.04, 8.18, 2.82], [2.44, 5.07, 6.91], [2.57, 9.75, 10.47], [4.71, 6.78, 7.47], [3.61, 9.76, 2.11], [9.89, 6.44, 4.36], [6.55, 2.79, 2.37], [1.34, 5.57, 1.72], [7.37, 8.07, 7.25], [6.22, 7.19, 1.06], [1.22, 4.72, 9.91]], "Hf": [[9.24, 4.09, 8.77], [0.4, 2.78, 0.79], [5.22, 9.93, 7.0], [7.62, 0.32, 2.98], [7.87, 5.4, 2.39], [4.88, 2.76, 10.67], [9.18, 10.47, 7.44], [3.55, 7.07, 0.97], [10.46, 9.18, 3.8], [5.37, 1.8, 5.03], [0.53, 7.56, 10.34]]}}, "density": {"method": "The volume that VASP's r²SCAN gave after the learned potential's quench.", "known_error": "Against 31 measured amorphous metals it was 3% high on average, and its root-mean-square error in a change was 9%.", "g_per_cm3": 9.76}}